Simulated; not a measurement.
{"formula": "K3Fe(CN)6", "space_group": "P2_1/c", "property": "magnetic ordering temperature, exchange couplings and magnons", "method": {"name": "r²SCAN fit to collinear orders' energies, with a classical Monte Carlo", "program": "The DFT code and UppASD 6.0.2", "known_error": "On insulators in our tests, it came within a quarter of the measured ordering temperature for 8 of 17, and was mostly too high."}, "notes": ["These values belong to the calculated collinear order, which may well not be the real one, and another order would have others.", "The couplings are from the energies of collinear orders, with the relaxed crystal held. 12 runs were made, in cells of up to 256 atoms. The k-meshes have 4 to 6 points.", "The magnons are from linear spin-wave theory without anisotropy.", "The Curie–Weiss temperature is much rougher than an ordering temperature, and can have the wrong sign where couplings compete.", "A coupling's neighbours are the number of such pairs that an atom of its first site has, on average.", "With the same couplings, quantum spins S would have mean-field and Curie–Weiss temperatures (S + 1)/S times as large as these classical ones.", "For Cr, Mn, Fe and Ni, r²SCAN's couplings are about 1.2 to 2.2 times too strong (judging by Alaei et al., arXiv:2504.15764). Classical spins order too low, which partly hides that in the temperature.", "The remaining notes are on the crystal's structure and ground state.", "r²SCAN can choose the wrong magnetic order, or give one to a crystal that really has none."], "caution": "The crystal's structure or ground state is in some doubt; see the notes after the results.", "values": {"neel_temperature_K": 0.53, "mean_field_temperature_K": 0.86, "curie_weiss_temperature_K": -0.5, "model_keeps_the_order": true, "magnon_bandwidth_meV": 0.54, "fastest_magnon_speed_km_per_s": 0.34, "slowest_magnon_speed_km_per_s": 0.1, "mean_spins_with_what_they_induce_μB": {"Fe": 1.0}, "chief_couplings": [{"pair": "Fe–Fe", "distance_Å": 6.61, "neighbours": 2, "spins": "opposed", "J_meV": -0.02}, {"pair": "Fe–Fe", "distance_Å": 6.68, "neighbours": 2, "spins": "opposed", "J_meV": -0.07}, {"pair": "Fe–Fe", "distance_Å": 8.27, "neighbours": 2, "spins": "parallel", "J_meV": 0.02}, {"pair": "Fe–Fe", "distance_Å": 8.58, "neighbours": 2, "spins": "parallel", "J_meV": 0.01}]}, "measured": ["Measured on K3Fe(CN)6 (phase not stated): Curie-Weiss temperature -57 K.", "Measured on K3Fe(CN)6 (phase not stated): Néel temperature 0.13 K.", "Measured on K3Fe(CN)6 (phase not stated): Néel temperature 0.129 K (3-d ordering of chain compound)."], "structure": {"cell": {"a": 8.266, "b": 13.526, "c": 13.213, "beta": 128.1}, "sites": [["K", "4e", 0.1098, 0.2421, 0.4829], ["K", "4e", 0.1351, 0.0007, 0.7608], ["K", "4e", 0.336, 0.5007, 0.7121], ["Fe", "4e", 0.3922, 0.7459, 0.016], ["C", "4e", 0.1761, 0.6621, 0.4619], ["C", "4e", 0.2236, 0.6863, 0.8489], ["C", "4e", 0.287, 0.6533, 0.0721], ["C", "4e", 0.3892, 0.1541, 0.4241], ["C", "4e", 0.4413, 0.1924, 0.8186], ["C", "4e", 0.4983, 0.1585, 0.0342], ["N", "4e", 0.0475, 0.6062, 0.4344], ["N", "4e", 0.1234, 0.6494, 0.7477], ["N", "4e", 0.2237, 0.6005, 0.1099], ["N", "4e", 0.2534, 0.0998, 0.3863], ["N", "4e", 0.3456, 0.1502, 0.721], ["N", "4e", 0.4277, 0.1003, 0.062]], "relaxed_in": "r²SCAN", "starting_structure": "a measured one from the Crystallography Open Database"}, "ground_state": {"method": "r²SCAN", "program": "dft", "energy_above_hull_meV_per_atom": 118, "magnetic_order": "antiferromagnetic", "kind_of_order_is_decided_in_this_method": false}, "notes_on_the_results": {"notes": ["They are fitted to E = −Σ J e·e over pairs of unit vectors, so a positive J favours parallel spins. There are 7 couplings, out to 9.0 Å, which take in those of longer bonds. Of the couplings, 3 are too small to tell from none, and taken as none. The fit misses the energies by 0.00 meV per spin, where those energies span 0.19 meV per spin.", "All of one atom's couplings add up to: Fe +0.22 meV. In such a sum each counts as positive where it favours this order. In the model, parallel spins lie 0.18 meV per spin above this order, with the structure held.", "In the model this order is stable against every small turn, so no spiral, canting or other order lies lower.", "The remaining notes are on the crystal's structure and ground state.", "The crystal's relaxation began in space group Pbcn with 64 atoms in the primitive cell, and didn't keep that symmetry.", "The magnetic order is undecided, since the lowest states are too close to rank with confidence.", "The gap depends on the order: in r²SCAN and on the same k-points, another state, with a net moment of 1.0 μB per formula unit, has a gap that is 0.08 eV narrower.", "Without a U, the gap in r²SCAN of a compound with moments on an open d shell can be several times too narrow."]}, "run_times": {"this_property": ["r²SCAN single point, 12 runs (spin-polarised): from 53 s (128 atoms, 6 k-points) to 2.9 min (256 atoms, 4 k-points) on 16 vCPUs, summing to 21 min.", "UppASD, classical Heisenberg Monte Carlo temperature scan with the model's ground state and spin waves (8 spins and 32 couplings per cell, supercells of some thousands of spins): 20 s on 16 vCPUs (Intel Xeon).", "Together these used 5.6 vCPU-hours."]}}